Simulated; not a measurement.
{"formula": "ScHf2ZnN", "space_group": "P4/mmm", "property": "optical response and colour of a metal", "method": {"name": "r²SCAN", "program": "dft", "known_error": "In our tests on 21 metals, its reflectance near 633 nm missed the measured one by 4 percentage points in the median, but by 19 to 28 in copper, TiN and AuAl₂, and in an earlier test by 38 in VN."}, "notes": ["The spectrum is that of independent particles, without local fields or spin–orbit coupling. The free electrons' damping isn't calculated, but taken as 0.1 eV. The transitions between bands are smeared by 0.1 eV, and their lifetimes, which would smooth peaks and dips, are left out.", "A reflectance is a flat surface's at normal incidence, and the colour is that of its mirror reflection in daylight. They and ε are means over polarisations. The film is free-standing and has that mean ε, and the sunlight is AM1.5G. The sphere is far smaller than the wavelength, and a value for a range is a mean over photon energy.", "The lowest plasmon is taken as the first energy at which ε₁ rises through zero with an ε₂ under 2, or under 5 if that zero is sharp. The strongest peak of energy loss can lie far higher. Over 8 eV ε₁ often grazes zero, so the plasmon can be many eV wide, and another zero could have counted. Its energy hasn't been tested against measurement."], "values": {"unscreened_plasma_energy_of_free_electrons_eV": 4.03, "polarisation_of_plasmon_and_onset": "none, as they are those of the mean ε", "lowest_plasmon_eV": 10.23, "interband_onset_eV": null, "reflectance_percent": {"450 nm": 55, "550 nm": 47, "633 nm": 47, "650 nm": 48}, "permittivity_at_633_nm": {"ε1": 8.2, "ε2": 18}, "interband_ε2": {"0.5 eV": 0.46, "0.75 eV": 1.7, "1 eV": 6.1, "1.25 eV": 15, "1.5 eV": 20, "2 eV": 18, "3 eV": 19, "5 eV": 5.5}, "colour_CIELAB": {"L*": 75, "a*": 2, "b*": -7, "C*": 7}, "sunlight_absorbed_by_an_opaque_piece_percent": 50, "daylight_through_a_10_nm_film_percent": 23, "width_of_hyperbolic_range_eV": 0.0, "absorption_of_a_small_sphere_in_water_um2_per_um3": {"400 to 700 nm": 11, "700 to 1350 nm": 3.8}, "mean_interband_ε2_from_800_to_2500_nm": 8.9}, "structure": {"cell": {"a": 4.372, "c": 4.349}, "sites": [["Sc", "1a", 0, 0, 0], ["Hf", "2e", 0, 0.5, 0.5], ["Zn", "1c", 0.5, 0.5, 0], ["N", "1b", 0, 0, 0.5]], "relaxed_in": "r²SCAN", "starting_structure": "a calculated one from the Alexandria database"}, "ground_state": {"method": "r²SCAN", "program": "dft", "energy_above_hull_meV_per_atom": 107, "magnetic_order": "none"}, "notes_on_the_results": {"notes": ["The mean ε₁ first rises through zero at 0.79 eV, but with an ε₂ of 5.5 that is too damped to count as a plasmon. The lowest zero that is sharp, or has little loss, is the plasmon at 10.23 eV. By axis, the lowest plasmons are: none under 8 eV (a zero at 0.79 eV is too damped) across c and 4.99 eV (a zero at 0.78 eV is too damped) along c.", "Up to 8 eV, the mean ε₂ of the transitions between bands has local peaks of 21 at 1.7 eV, 23 at 2.6 eV, 9.7 at 4.6 eV and 8.1 at 6.4 eV. It is already over 1 at 0.3 eV, the lowest energy that is looked at, so no onset is given. But it falls under 1 higher up. Counting only energies below 5 eV, it stays there longest from 0.42 eV, and that stretch ends at 0.69 eV. A clear window, in which it stays under 1 just above the plasmon, is looked for only where the plasmon lies under 5 eV.", "Between 0.5 and 5 eV, a small sphere of it in water absorbs with its most prominent peak at 4.88 eV, where its cross-section for each volume is 88 μm² per μm³ and ε is −2.0 + 4.2i for the polarisation that absorbs most. The sphere's plasmon needs ε₁ near −3.5 and a small ε₂.", "From 5.22 eV to 5.57 eV, ε₁ is negative for one polarisation and positive for another, and that is the widest of several such stretches. But to count as hyperbolic it has to be larger in size than ε₂ in both, and no such range is 0.05 eV wide. Within that stretch it comes nearest at 5.41 eV, where ε is −0.69 + 5.4i across c and 0.66 + 5.1i along c."]}, "run_times": {"this_property": ["r²SCAN single point with independent-particle optics (5 atoms, 686 k-points, 82 bands, k·p interpolation between the k-points): 44 s on 4 vCPUs (Intel Xeon)."]}}